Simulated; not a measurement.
{"formula": "Ba6Pt2Br3Cl", "space_group": "C2/m", "property": "electric field gradients and quadrupole couplings", "method": {"name": "r²SCAN+rVV10", "program": "dft", "known_error": "In our tests on 74 crystals, 83 quadrupole couplings of various elements lay typically 10% from the measured ones, and within 25% four times in five, though small ones can be far off."}, "notes": ["The gradients are for atoms at rest. Vzz is the tensor's principal value of largest size. A coupling is the size of eQVzz/h, for the isotope's tabulated quadrupole moment Q (Stone, IAEA, INDC(NDS)-0833, 2021). A site's number counts its element's sites in the structure's order.", "Spin–orbit coupling is left out, which can move the gradients at and beside Pt. In our tests it moved some heavy elements' by next to nothing, and Bi's in Bi₂Se₃ by over half."], "caution": "Some of these results are doubtful; see the notes after them.", "values": {"sites": {"Ba1": {"Vzz_1e21_V_per_m2": 7.92, "asymmetry": 0.16, "isotope": "137Ba", "quadrupole_coupling_size_MHz": 45.2, "highest_NQR_line_MHz": 22.7}, "Ba2": {"Vzz_1e21_V_per_m2": -3.59, "asymmetry": 0.31, "isotope": "137Ba", "quadrupole_coupling_size_MHz": 20.5, "highest_NQR_line_MHz": 10.4}, "Ba3": {"Vzz_1e21_V_per_m2": -6.64, "asymmetry": 0.35, "isotope": "137Ba", "quadrupole_coupling_size_MHz": 37.9, "highest_NQR_line_MHz": 19.3}, "Pt": {"Vzz_1e21_V_per_m2": null}, "Br1": {"Vzz_1e21_V_per_m2": -4.39, "asymmetry": 0.54, "isotope": "79Br", "quadrupole_coupling_size_MHz": 32.7, "highest_NQR_line_MHz": 17.2}, "Br2": {"Vzz_1e21_V_per_m2": 2.34, "asymmetry": 0.64, "isotope": "79Br", "quadrupole_coupling_size_MHz": 17.5, "highest_NQR_line_MHz": 9.31}, "Cl": {"Vzz_1e21_V_per_m2": -1.07, "asymmetry": 0.35, "Vzz_axis": "towards a neighbouring Ba", "isotope": "35Cl", "quadrupole_coupling_size_MHz": 2.12, "highest_NQR_line_MHz": 1.08}}}, "structure": {"cell": {"a": 20.611, "b": 4.492, "c": 9.675, "beta": 107.36}, "sites": [["Ba", "4i", 0.1701, 0, 0.6144], ["Ba", "4i", 0.176, 0, 0.0634], ["Ba", "4i", 0.4852, 0, 0.2479], ["Pt", "4i", 0.3339, 0, 0.1704], ["Br", "2a", 0, 0, 0], ["Br", "4i", 0.3438, 0, 0.6645], ["Cl", "2c", 0, 0, 0.5]], "relaxed_in": "r²SCAN+rVV10", "starting_structure": "a calculated one from the Alexandria database"}, "ground_state": {"method": "r²SCAN+rVV10", "program": "dft", "energy_above_hull_meV_per_atom": 33, "magnetic_order": "none"}, "notes_on_the_results": {"notes": ["In 10²¹ V/m², Vzz comes out as +11.6 (asymmetry 0.81) at Pt. That isn't given as a value, since it's what is left of large parts that cancel, on which our codes have disagreed.", "By Löwdin's projections, Cl's p orbital along the axis of Vzz holds 1.82 electrons, and the two across it 1.81 each on average. These counts move charge from anions to cations, so they compare only between sites with like neighbours, and to about 0.03 electron. In our tests an imbalance of under 0.2 electron followed the gradient poorly.", "At Ba1, Ba2, Ba3, Br1 and Br2, a coarser mesh of k-points may change the gradient by up to a quarter, or by 0.04 × 10²¹ V/m² where it is small.", "Where the asymmetry is near 1, Vzz's sign and axis say little."]}, "run_times": {"this_property": ["r²SCAN+rVV10 single point with electric field gradients, 2 runs (12 atoms): 10 s (225 k-points) and 17 s (525 k-points) on 16 vCPUs (AMD EPYC).", "r²SCAN+rVV10 single point (12 atoms, 225 k-points): 15 s on 16 vCPUs (AMD EPYC).", "Together these used 11 vCPU-minutes."]}}